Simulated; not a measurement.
{"formula": "BaAu2P4", "space_group": "Fddd", "property": "point defect", "of": {"defect": "Se on P's site"}, "method": {"name": "r²SCAN supercell at one k-point, searched from several starting structures in PBEsol, corrected for its size, and set against HSE06's band edges", "program": "VASP 6.6.1, with our DFT code for the band edges and the permittivity, and pydefect 0.10.1 for the correction", "known_error": "Twenty donors' levels were 0.15 eV from measured ones on average, but the seven deeper than 0.1 eV were 0.4 off and the worst 1.4; formation energies were 0.5 eV off for Schottky and Frenkel pairs, nearly all in halides, and a like calculation of neutral oxygen vacancies was 0.8 eV off."}, "notes": ["Charges from +1 to −1 were calculated, in a supercell of 56 atoms whose images lie 11.1 Å apart. There, at one mean-value k-point, away from Γ, VASP relaxed eight defect structures with PBEsol, and then, with r²SCAN, the best at each charge that the defect held. A relaxation stops, often at its first step in the second functional, once it is predicted to gain under 4 meV more in the first or 8 meV in the second, and that gain is counted. One that runs out of steps may have up to 50 meV left. The size correction (after Kumagai and Oba) uses a static permittivity of 14 to 24 by axis.", "Only the nearest neighbours are listed, so longer bonds may be left out."], "caution": "Some of these results are doubtful; see the notes after them.", "structure": {"origin_choice": 2, "cell": {"a": 6.456, "b": 9.061, "c": 22.313}, "sites": [["Ba", "8a", 0.125, 0.125, 0.125], ["Au", "16g", 0.125, 0.125, 0.2892], ["P", "32h", 0.0638, 0.0116, 0.546]], "relaxed_in": "r²SCAN", "starting_structure": "a measured one from the Crystallography Open Database"}, "values": {"host_band_gap_eV": 0.69, "stable_charges": [1, 0], "further_charges_may_be_stable": true, "transition_levels": [{"charges": "+1/0", "above_valence_band_eV": null, "below_conduction_band_eV": null}], "formation_energy_with_fermi_level_at_valence_band_top_eV": {"+1": 1.7, "0": null, "-1": 3.8}, "formation_energy_with_fermi_level_in_mid_gap_eV": 2.05, "growth_for_these_energies": {"favours_the_defect": "most", "chemical_potentials_from_elements_at_0_K_eV": {"Se": -1.59, "P": -0.08}, "in_equilibrium_with": ["solid Au₂P₃ from the Materials Project", "solid BaSe from the Materials Project"]}, "unpaired_electrons": {"+1": 0, "0": 1}}, "ground_state": {"method": "r²SCAN", "program": "our DFT code", "energy_above_hull_meV_per_atom": 0, "magnetic_order": "none"}, "notes_on_the_results": {"notes": ["Aligned by the mean electrostatic potential, HSE06's valence-band top lies 0.24 eV below r²SCAN's, and its conduction-band bottom 0.01 eV below r²SCAN's, whose gap is 0.46 eV with the supercell's settings. These values leave out spin–orbit coupling, which widens the ground state's gap by 0.05 eV. Unless it is said below, a deep level stays put while those edges move, so its depth changes by that edge's shift.", "It isn't known whether the defect can turn negative.", "At a charge of +1, it has 2 P at 2.31 to 2.38 Å and 1 Au at 2.49 Å, where P had 2 P at 2.21 Å and 1 Au at 2.36 Å. At a charge of 0 the defect has the localised electron. 30% of its orbital is on one P, with 23% on one Se and 7% on one Au nearby. The P's bond to P, of 2.20 Å, hardly changes, its bond to Se, of 2.31 Å, lengthens by 0.41 Å, and its bond to Au, of 2.35 Å, shortens by 0.03 Å. The P moves 0.29 Å relative to those neighbours.", "At a charge of −1 it or the atoms near it can rearrange, but the best such structure that was found misses being stable by 0.75 eV where it comes nearest: it has 1 P at 2.32 Å, where P had 2 P at 2.21 Å and 1 Au at 2.36 Å (of which 1 Au is now 2.84 Å away and 1 P is now 3.11 Å away), and lies 1.2 Å off the site, and one P atom has moved 1.2 Å towards the defect's site.", "At a charge of −1 the extra electrons spread widely from each of the search's usual starting structures that settled in PBEsol, whose conduction band lies too low. So three distorted starting structures were relaxed again at a k-point where that band lies 0.17 eV higher. The lowest structure that kept those electrons localised was relaxed in r²SCAN at the usual k-point, and kept them there too.", "These further numbers aren't settled. The distortion that traps the electron costs 0.56 eV, so that its light would peak at 0.10 eV.", "At a charge of 0 the electron is loosely trapped. In our tests such ones came out up to 1.1 eV deeper than in HSE06, so that charge's energy and levels aren't settled.", "These numbers aren't settled, and are only for information. With the Fermi level at the valence-band top, the formation energy came out at 2.36 eV at a charge of 0. A localised carrier's energy is from an orbital of the distorted cell without it, and moves with its band edge from r²SCAN to HSE06. Counted from the valence-band top, the runs put the level (+1/0) at 0.66 eV.", "The remaining notes are on the crystal's structure and ground state.", "In r²SCAN, a gap as narrow as this crystal's is often half the real one, or less."]}, "run_times": {"this_property": ["Our DFT code, r²SCAN single point (14 atoms, 32 k-points): 8 s on 4 vCPUs (AMD EPYC).", "Our DFT code, HSE06 single point with band energies (14 atoms, 63 k-points, bands at 5 k-points): 3.9 min on 16 vCPUs (AMD EPYC).", "Our DFT code, r²SCAN single point with band energies (14 atoms, 72 k-points, bands at 4 k-points): 14 s on 4 vCPUs (AMD EPYC).", "Our DFT code, r²SCAN DFPT Γ-point phonons, permittivity and Born charges with their ground state (14 atoms, 96 k-points, 280-point k-mesh for the density and further k-points of its own for the field's response): 2.0 min on 16 vCPUs (AMD EPYC).", "Our DFT code, r²SCAN DFPT Γ-point phonons with their ground state (14 atoms, 297 k-points): 1.8 min on 16 vCPUs (AMD EPYC).", "pydefect, finite-size charge corrections, 11 runs: 2 to 4 s each on 4 vCPUs (AMD EPYC), summing to 30 s.", "Its runs, timed or not, include those on the perfect crystal, and any on an element, but not those behind its hull of competing phases."]}}